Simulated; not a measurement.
{"formula": "LaCr(AsO4)2", "space_group": "P-3m1", "property": "surface energy and band edges", "of": {"face": "(1 0 -1 0)", "termination": "O (out of AsO2), with AsO (out of AsO2) at 1.61 Å and 2 O at 2.41 Å beneath it as cut"}, "method": {"name": "r²SCAN+U (U = 1 eV on Cr) on a slab", "program": "dft"}, "notes": ["The cut isn't flat, but goes round some atoms.", "The cut breaks 11.1 La–O (2.56 to 3.08 Å) and 5.5 Cr–O (1.96 Å) bonds per nm², for the two new faces together.", "With a U, the d or f electrons at a face may have several states, and no other was sought.", "The slab is bare and stoichiometric. A learned potential (PET-OMat) chose its cut and starting positions, from which r²SCAN+U relaxed it, with its middle held.", "The remaining notes are on the crystal's structure and ground state.", "In our tests on oxides, the gap in r²SCAN with a U missed measured ones by 0.5 eV on average, and was about as often too wide as too narrow.", "r²SCAN+U can choose the wrong magnetic order, or give one to a crystal that really has none."], "caution": "Some of these results are doubtful; see the notes after them.", "values": {"surface_energy_J_per_m2": null, "ionisation_energy_eV": null, "electron_affinity_eV": null}, "structure": {"cell": {"a": 5.335, "c": 6.779}, "sites": [["La", "1a", 0, 0, 0], ["Cr", "1b", 0, 0, 0.5], ["As", "2d", "1/3", "2/3", 0.2378], ["O", "2d", "1/3", "2/3", 0.9915], ["O", "6i", 0.1593, 0.8407, 0.3086]], "relaxed_in": "r²SCAN+U (U = 1 eV on Cr)", "starting_structure": "a calculated one from the Alexandria database", "slab": {"atoms": 120, "thickness_A": 23.1, "surface_cell": {"a": 8.63, "b": 8.63, "gamma": 76.4}}}, "ground_state": {"method": "r²SCAN+U", "program": "dft", "energy_above_hull_meV_per_atom": 90, "magnetic_order": "antiferromagnetic"}, "notes_on_the_results": {"notes": ["More than 3.5 Å below the face, neighbouring atoms move 0.8 Å against each other as the slab relaxes, so it may no longer be a piece of this crystal. So its figures are unreliable, and none is given as a value."], "on_the_method": {"known_error": "None applies, since it gives no value."}}, "run_times": {"this_property": ["The learned potential PET-OMat, first guess at the structure, which DFT may not use (24 atoms): 13 s on 4 vCPUs (AMD EPYC).", "The learned potential PET-OMat, screening and relaxations of candidate slabs, 6 runs: from 10 s (at most 96 atoms) to 13 min (at most 96 atoms, 9 faces) on 16 vCPUs, summing to 33 min.", "r²SCAN+U relaxation in a fixed cell, 4 runs (spin-polarised, cell with vacuum): from 3.0 min (72 atoms, 4 k-points, 9 steps) to 18 min (120 atoms, 2 k-points, 26 steps) on 16 vCPUs (Intel Xeon), summing to 44 min.", "r²SCAN+U single point, 8 runs (spin-polarised): from 19 s (24 atoms, 54 k-points) to 37 min (120 atoms, 8 k-points, cell with vacuum) on 16 vCPUs (Intel Xeon), summing to 58 min.", "r²SCAN+U single point with band energies, 3 runs (spin-polarised): from 10 s (24 atoms, 30 k-points, bands at 1 k-point) to 35 min (192 atoms, 6 k-points, bands at 14 k-points, cell with vacuum) on 16 vCPUs (Intel Xeon), summing to 43 min.", "r²SCAN+U single point with band energies (24 atoms, 24 k-points, bands at 1 k-point, spin-polarised): 32 s on 4 vCPUs (Intel Xeon).", "r²SCAN+U single point, out of memory (120 atoms, 44 k-points, spin-polarised, cell with vacuum): 43 s on 32 vCPUs (Intel Xeon).", "HSE06 single point with band energies (24 atoms, 24 k-points, bands at 7 k-points, spin-polarised): 3.2 min on 16 vCPUs (Intel Xeon).", "Together these used 48 vCPU-hours.", "These runs were for 3 cuts of its faces together."]}}